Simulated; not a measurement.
{"series": "HF splitting across the bonds of silicon-rich hydrogenated amorphous silicon nitride (SiN:H) with 13% H", "what_changes": "the bond", "about": "These values are gathered from the members' own records, and the series may have further members that aren't given here. A pair of members is compared in the methods that have both. The methods disagree on it if two put it in opposite orders, each by more than any stated margin, and it's otherwise too close to tell if one is within that margin. Signs are counted likewise. A percentage is null where the mean size is within the margin. Agreement between methods doesn't show that they're right.", "quantities": [{"quantity": "the lowest top over the free gas, in eV", "methods_and_checks": ["Plane-wave PAW DFT in VASP 6.6.1, at Γ, in periodic amorphous cells with no surface, which a learned potential quenched or annealed and DFT relaxed. The learned potential PET-MAD searched the bonds, and r²SCAN+rVV10 repeated a few. The other methods are single points at its structures. A molecule H–Y splits across a bond M–X, to give M–Y and X–H. It reacts, with no second one to help it, and energies have no zero-point term. A top is a path's highest saddle, and its barrier counts from the lowest minimum found before it, inside the film. A lowest value is among the few bonds that DFT repeated, and a typical one is a mean over about three near the potential's median. Energies over the free gas include the strain of making room in a cell of fixed volume, which a surface would spare, and which can outweigh the bonds' own energies in a dense film or for a large molecule. At a metal, Y usually ends among several cations, of which M is only one and needn't be the nearest, so a film's different bonds can give much the same products. In a silicate X may have no second Si, so that the reaction there cuts no bridge between two Si. These reactions missed our thin check against measurements: the lowest energies of reaction were about 1.1 eV (530%) too low, the measured ones lay between our lowest and typical ones, and one of three orders was wrong. In small molecules all four functionals put such tops about 0.2 eV (15%) under CCSD(T)'s, so their agreement doesn't bound the error. A typical value is also unsure by about 0.2 eV (11 to 27%), from the choice of bonds. In films with a metal, a harder search moved values by up to 0.4 eV (about half their size), and a large molecule's typical ones by far more."], "members": [{"member": "Si–H", "r²SCAN+rVV10": 0.48, "r²SCAN": 0.64, "rev-vdW-DF2": 0.54, "PBE0-D3(BJ)": 0.66}, {"member": "Si–N", "note": "Of the 7 bonds studied, the molecule splits at another bond first at 1. M and X stay bonded.", "r²SCAN+rVV10": -0.37, "r²SCAN": -0.19, "rev-vdW-DF2": -0.33, "PBE0-D3(BJ)": -0.24}, {"member": "Si–Si", "r²SCAN+rVV10": 0.22, "r²SCAN": 0.36, "rev-vdW-DF2": 0.34, "PBE0-D3(BJ)": 0.35}], "agreement": {"margin": 0.1, "all methods": {"on_each_member's_sign": {"agree": 3, "disagree": 0}, "on_each_pair's_order": {"agree": 3, "disagree": 0}}, "r²SCAN against r²SCAN+rVV10": {"on_each_member's_sign": {"agree": 3, "disagree": 0}, "on_each_pair's_order": {"agree": 3, "disagree": 0}, "mean_difference": 0.16, "mean_absolute_difference_as_percent_of_the_mean_size": 44.9, "mean_absolute_difference_in_changes_between_members_as_percent_of_their_mean_size": 4.7}, "rev-vdW-DF2 against r²SCAN+rVV10": {"on_each_member's_sign": {"agree": 3, "disagree": 0}, "on_each_pair's_order": {"agree": 3, "disagree": 0}, "mean_difference": 0.0733, "mean_absolute_difference_as_percent_of_the_mean_size": 20.6, "mean_absolute_difference_in_changes_between_members_as_percent_of_their_mean_size": 9.4}, "PBE0-D3(BJ) against r²SCAN+rVV10": {"on_each_member's_sign": {"agree": 3, "disagree": 0}, "on_each_pair's_order": {"agree": 3, "disagree": 0}, "mean_difference": 0.147, "mean_absolute_difference_as_percent_of_the_mean_size": 41.1, "mean_absolute_difference_in_changes_between_members_as_percent_of_their_mean_size": 5.9}}}, {"quantity": "the barrier at the bond with the lowest top, in eV", "methods_and_checks": ["Plane-wave PAW DFT in VASP 6.6.1, at Γ, in periodic amorphous cells with no surface, which a learned potential quenched or annealed and DFT relaxed. The learned potential PET-MAD searched the bonds, and r²SCAN+rVV10 repeated a few. The other methods are single points at its structures. A molecule H–Y splits across a bond M–X, to give M–Y and X–H. It reacts, with no second one to help it, and energies have no zero-point term. A top is a path's highest saddle, and its barrier counts from the lowest minimum found before it, inside the film. A lowest value is among the few bonds that DFT repeated, and a typical one is a mean over about three near the potential's median. Energies over the free gas include the strain of making room in a cell of fixed volume, which a surface would spare, and which can outweigh the bonds' own energies in a dense film or for a large molecule. At a metal, Y usually ends among several cations, of which M is only one and needn't be the nearest, so a film's different bonds can give much the same products. In a silicate X may have no second Si, so that the reaction there cuts no bridge between two Si. These reactions missed our thin check against measurements: the lowest energies of reaction were about 1.1 eV (530%) too low, the measured ones lay between our lowest and typical ones, and one of three orders was wrong. In small molecules all four functionals put such tops about 0.2 eV (15%) under CCSD(T)'s, so their agreement doesn't bound the error. A typical value is also unsure by about 0.2 eV (11 to 27%), from the choice of bonds. In films with a metal, a harder search moved values by up to 0.4 eV (about half their size), and a large molecule's typical ones by far more."], "members": [{"member": "Si–H", "r²SCAN+rVV10": 1.2, "r²SCAN": 1.22, "rev-vdW-DF2": 1.21, "PBE0-D3(BJ)": 1.31}, {"member": "Si–N", "note": "Of the 7 bonds studied, the molecule splits at another bond first at 1. M and X stay bonded.", "r²SCAN+rVV10": 0.43, "r²SCAN": 0.43, "rev-vdW-DF2": 0.41, "PBE0-D3(BJ)": 0.45}, {"member": "Si–Si", "r²SCAN+rVV10": 0.95, "r²SCAN": 0.94, "rev-vdW-DF2": 1.01, "PBE0-D3(BJ)": 1.01}], "agreement": {"margin": 0.1, "all methods": {"on_each_member's_sign": {"agree": 3, "disagree": 0}, "on_each_pair's_order": {"agree": 3, "disagree": 0}}, "r²SCAN against r²SCAN+rVV10": {"on_each_member's_sign": {"agree": 3, "disagree": 0}, "on_each_pair's_order": {"agree": 3, "disagree": 0}, "mean_difference": 0.00333, "mean_absolute_difference_as_percent_of_the_mean_size": 1.2, "mean_absolute_difference_in_changes_between_members_as_percent_of_their_mean_size": 3.9}, "rev-vdW-DF2 against r²SCAN+rVV10": {"on_each_member's_sign": {"agree": 3, "disagree": 0}, "on_each_pair's_order": {"agree": 3, "disagree": 0}, "mean_difference": 0.0167, "mean_absolute_difference_as_percent_of_the_mean_size": 3.5, "mean_absolute_difference_in_changes_between_members_as_percent_of_their_mean_size": 10.4}, "PBE0-D3(BJ) against r²SCAN+rVV10": {"on_each_member's_sign": {"agree": 3, "disagree": 0}, "on_each_pair's_order": {"agree": 3, "disagree": 0}, "mean_difference": 0.0633, "mean_absolute_difference_as_percent_of_the_mean_size": 7.4, "mean_absolute_difference_in_changes_between_members_as_percent_of_their_mean_size": 11.7}}}, {"quantity": "the lowest energy of reaction, in eV", "methods_and_checks": ["Plane-wave PAW DFT in VASP 6.6.1, at Γ, in periodic amorphous cells with no surface, which a learned potential quenched or annealed and DFT relaxed. The learned potential PET-MAD searched the bonds, and r²SCAN+rVV10 repeated a few. The other methods are single points at its structures. A molecule H–Y splits across a bond M–X, to give M–Y and X–H. It reacts, with no second one to help it, and energies have no zero-point term. A top is a path's highest saddle, and its barrier counts from the lowest minimum found before it, inside the film. A lowest value is among the few bonds that DFT repeated, and a typical one is a mean over about three near the potential's median. Energies over the free gas include the strain of making room in a cell of fixed volume, which a surface would spare, and which can outweigh the bonds' own energies in a dense film or for a large molecule. At a metal, Y usually ends among several cations, of which M is only one and needn't be the nearest, so a film's different bonds can give much the same products. In a silicate X may have no second Si, so that the reaction there cuts no bridge between two Si. These reactions missed our thin check against measurements: the lowest energies of reaction were about 1.1 eV (530%) too low, the measured ones lay between our lowest and typical ones, and one of three orders was wrong. In small molecules all four functionals put such tops about 0.2 eV (15%) under CCSD(T)'s, so their agreement doesn't bound the error. A typical value is also unsure by about 0.2 eV (11 to 27%), from the choice of bonds. In films with a metal, a harder search moved values by up to 0.4 eV (about half their size), and a large molecule's typical ones by far more."], "members": [{"member": "Si–H", "r²SCAN+rVV10": -1.63, "r²SCAN": -1.57, "rev-vdW-DF2": -1.49, "PBE0-D3(BJ)": -1.38}, {"member": "Si–N", "r²SCAN+rVV10": -1.91, "r²SCAN": -1.75, "rev-vdW-DF2": -1.53, "PBE0-D3(BJ)": -1.83}, {"member": "Si–Si", "r²SCAN+rVV10": -3.4, "r²SCAN": -3.25, "rev-vdW-DF2": -3.09, "PBE0-D3(BJ)": -3.13}], "agreement": {"margin": 0.1, "all methods": {"on_each_member's_sign": {"agree": 3, "disagree": 0}, "on_each_pair's_order": {"agree": 2, "disagree": 0, "too_close_to_tell": 1}}, "r²SCAN against r²SCAN+rVV10": {"on_each_member's_sign": {"agree": 3, "disagree": 0}, "on_each_pair's_order": {"agree": 3, "disagree": 0}, "mean_difference": 0.123, "mean_absolute_difference_as_percent_of_the_mean_size": 5.3, "mean_absolute_difference_in_changes_between_members_as_percent_of_their_mean_size": 5.6}, "rev-vdW-DF2 against r²SCAN+rVV10": {"on_each_member's_sign": {"agree": 3, "disagree": 0}, "on_each_pair's_order": {"agree": 2, "disagree": 0, "too_close_to_tell": 1}, "mean_difference": 0.277, "mean_absolute_difference_as_percent_of_the_mean_size": 12.0, "mean_absolute_difference_in_changes_between_members_as_percent_of_their_mean_size": 13.6}, "PBE0-D3(BJ) against r²SCAN+rVV10": {"on_each_member's_sign": {"agree": 3, "disagree": 0}, "on_each_pair's_order": {"agree": 3, "disagree": 0}, "mean_difference": 0.2, "mean_absolute_difference_as_percent_of_the_mean_size": 8.6, "mean_absolute_difference_in_changes_between_members_as_percent_of_their_mean_size": 10.7}}}, {"quantity": "a typical top over the free gas, in eV", "methods_and_checks": ["Plane-wave PAW DFT in VASP 6.6.1, at Γ, in periodic amorphous cells with no surface, which a learned potential quenched or annealed and DFT relaxed. The learned potential PET-MAD searched the bonds, and r²SCAN+rVV10 repeated a few. The other methods are single points at its structures. A molecule H–Y splits across a bond M–X, to give M–Y and X–H. It reacts, with no second one to help it, and energies have no zero-point term. A top is a path's highest saddle, and its barrier counts from the lowest minimum found before it, inside the film. A lowest value is among the few bonds that DFT repeated, and a typical one is a mean over about three near the potential's median. Energies over the free gas include the strain of making room in a cell of fixed volume, which a surface would spare, and which can outweigh the bonds' own energies in a dense film or for a large molecule. At a metal, Y usually ends among several cations, of which M is only one and needn't be the nearest, so a film's different bonds can give much the same products. In a silicate X may have no second Si, so that the reaction there cuts no bridge between two Si. These reactions missed our thin check against measurements: the lowest energies of reaction were about 1.1 eV (530%) too low, the measured ones lay between our lowest and typical ones, and one of three orders was wrong. In small molecules all four functionals put such tops about 0.2 eV (15%) under CCSD(T)'s, so their agreement doesn't bound the error. A typical value is also unsure by about 0.2 eV (11 to 27%), from the choice of bonds. In films with a metal, a harder search moved values by up to 0.4 eV (about half their size), and a large molecule's typical ones by far more."], "members": [{"member": "Si–H", "note": "It's over 3 bonds.", "r²SCAN+rVV10": 1.16, "r²SCAN": 1.34, "rev-vdW-DF2": 1.19, "PBE0-D3(BJ)": 1.34}, {"member": "Si–N", "note": "It's over 3 bonds. The potential found a path of this reaction's own at only 13 of 24 random bonds. M and X stay bonded at 3 of them. A doubt at one of them: The path's own end is only 0.17 eV under its top, so the way on to the products' lowest form may pass higher.", "r²SCAN+rVV10": 0.86, "r²SCAN": 1.04, "rev-vdW-DF2": 0.9, "PBE0-D3(BJ)": 0.99}, {"member": "Si–Si", "note": "It's over 3 bonds. The potential found a path of this reaction's own at only 12 of 24 random bonds.", "r²SCAN+rVV10": 1.46, "r²SCAN": 1.65, "rev-vdW-DF2": 1.49, "PBE0-D3(BJ)": 1.68}], "agreement": {"margin": 0.1, "all methods": {"on_each_member's_sign": {"agree": 3, "disagree": 0}, "on_each_pair's_order": {"agree": 3, "disagree": 0}}, "r²SCAN against r²SCAN+rVV10": {"on_each_member's_sign": {"agree": 3, "disagree": 0}, "on_each_pair's_order": {"agree": 3, "disagree": 0}, "mean_difference": 0.183, "mean_absolute_difference_as_percent_of_the_mean_size": 15.8, "mean_absolute_difference_in_changes_between_members_as_percent_of_their_mean_size": 1.7}, "rev-vdW-DF2 against r²SCAN+rVV10": {"on_each_member's_sign": {"agree": 3, "disagree": 0}, "on_each_pair's_order": {"agree": 3, "disagree": 0}, "mean_difference": 0.0333, "mean_absolute_difference_as_percent_of_the_mean_size": 2.9, "mean_absolute_difference_in_changes_between_members_as_percent_of_their_mean_size": 1.7}, "PBE0-D3(BJ) against r²SCAN+rVV10": {"on_each_member's_sign": {"agree": 3, "disagree": 0}, "on_each_pair's_order": {"agree": 3, "disagree": 0}, "mean_difference": 0.177, "mean_absolute_difference_as_percent_of_the_mean_size": 15.2, "mean_absolute_difference_in_changes_between_members_as_percent_of_their_mean_size": 15.0}}}, {"quantity": "a typical barrier, in eV", "methods_and_checks": ["Plane-wave PAW DFT in VASP 6.6.1, at Γ, in periodic amorphous cells with no surface, which a learned potential quenched or annealed and DFT relaxed. The learned potential PET-MAD searched the bonds, and r²SCAN+rVV10 repeated a few. The other methods are single points at its structures. A molecule H–Y splits across a bond M–X, to give M–Y and X–H. It reacts, with no second one to help it, and energies have no zero-point term. A top is a path's highest saddle, and its barrier counts from the lowest minimum found before it, inside the film. A lowest value is among the few bonds that DFT repeated, and a typical one is a mean over about three near the potential's median. Energies over the free gas include the strain of making room in a cell of fixed volume, which a surface would spare, and which can outweigh the bonds' own energies in a dense film or for a large molecule. At a metal, Y usually ends among several cations, of which M is only one and needn't be the nearest, so a film's different bonds can give much the same products. In a silicate X may have no second Si, so that the reaction there cuts no bridge between two Si. These reactions missed our thin check against measurements: the lowest energies of reaction were about 1.1 eV (530%) too low, the measured ones lay between our lowest and typical ones, and one of three orders was wrong. In small molecules all four functionals put such tops about 0.2 eV (15%) under CCSD(T)'s, so their agreement doesn't bound the error. A typical value is also unsure by about 0.2 eV (11 to 27%), from the choice of bonds. In films with a metal, a harder search moved values by up to 0.4 eV (about half their size), and a large molecule's typical ones by far more."], "members": [{"member": "Si–H", "note": "It's over 3 bonds.", "r²SCAN+rVV10": 1.67, "r²SCAN": 1.68, "rev-vdW-DF2": 1.62, "PBE0-D3(BJ)": 1.76}, {"member": "Si–N", "note": "It's over 3 bonds. The potential found a path of this reaction's own at only 13 of 24 random bonds. M and X stay bonded at 3 of them. A doubt at one of them: The path's own end is only 0.17 eV under its top, so the way on to the products' lowest form may pass higher.", "r²SCAN+rVV10": 1.28, "r²SCAN": 1.29, "rev-vdW-DF2": 1.25, "PBE0-D3(BJ)": 1.32}, {"member": "Si–Si", "note": "It's over 3 bonds. The potential found a path of this reaction's own at only 12 of 24 random bonds.", "r²SCAN+rVV10": 1.78, "r²SCAN": 1.78, "rev-vdW-DF2": 1.72, "PBE0-D3(BJ)": 1.88}], "agreement": {"margin": 0.1, "all methods": {"on_each_member's_sign": {"agree": 3, "disagree": 0}, "on_each_pair's_order": {"agree": 2, "disagree": 0, "too_close_to_tell": 1}}, "r²SCAN against r²SCAN+rVV10": {"on_each_member's_sign": {"agree": 3, "disagree": 0}, "on_each_pair's_order": {"agree": 2, "disagree": 0, "too_close_to_tell": 1}, "mean_difference": 0.00667, "mean_absolute_difference_as_percent_of_the_mean_size": 0.4, "mean_absolute_difference_in_changes_between_members_as_percent_of_their_mean_size": 2.0}, "rev-vdW-DF2 against r²SCAN+rVV10": {"on_each_member's_sign": {"agree": 3, "disagree": 0}, "on_each_pair's_order": {"agree": 2, "disagree": 0, "too_close_to_tell": 1}, "mean_difference": -0.0467, "mean_absolute_difference_as_percent_of_the_mean_size": 3.0, "mean_absolute_difference_in_changes_between_members_as_percent_of_their_mean_size": 6.0}, "PBE0-D3(BJ) against r²SCAN+rVV10": {"on_each_member's_sign": {"agree": 3, "disagree": 0}, "on_each_pair's_order": {"agree": 3, "disagree": 0}, "mean_difference": 0.0767, "mean_absolute_difference_as_percent_of_the_mean_size": 4.9, "mean_absolute_difference_in_changes_between_members_as_percent_of_their_mean_size": 12.0}}}, {"quantity": "a typical energy of reaction, in eV", "methods_and_checks": ["Plane-wave PAW DFT in VASP 6.6.1, at Γ, in periodic amorphous cells with no surface, which a learned potential quenched or annealed and DFT relaxed. The learned potential PET-MAD searched the bonds, and r²SCAN+rVV10 repeated a few. The other methods are single points at its structures. A molecule H–Y splits across a bond M–X, to give M–Y and X–H. It reacts, with no second one to help it, and energies have no zero-point term. A top is a path's highest saddle, and its barrier counts from the lowest minimum found before it, inside the film. A lowest value is among the few bonds that DFT repeated, and a typical one is a mean over about three near the potential's median. Energies over the free gas include the strain of making room in a cell of fixed volume, which a surface would spare, and which can outweigh the bonds' own energies in a dense film or for a large molecule. At a metal, Y usually ends among several cations, of which M is only one and needn't be the nearest, so a film's different bonds can give much the same products. In a silicate X may have no second Si, so that the reaction there cuts no bridge between two Si. These reactions missed our thin check against measurements: the lowest energies of reaction were about 1.1 eV (530%) too low, the measured ones lay between our lowest and typical ones, and one of three orders was wrong. In small molecules all four functionals put such tops about 0.2 eV (15%) under CCSD(T)'s, so their agreement doesn't bound the error. A typical value is also unsure by about 0.2 eV (11 to 27%), from the choice of bonds. In films with a metal, a harder search moved values by up to 0.4 eV (about half their size), and a large molecule's typical ones by far more."], "members": [{"member": "Si–H", "note": "It's over 3 bonds.", "r²SCAN+rVV10": -1.43, "r²SCAN": -1.37, "rev-vdW-DF2": -1.27, "PBE0-D3(BJ)": -1.21}, {"member": "Si–N", "note": "It's over 3 bonds. The potential found a path of this reaction's own at only 13 of 24 random bonds. M and X stay bonded at 3 of them.", "r²SCAN+rVV10": 0.54, "r²SCAN": 0.72, "rev-vdW-DF2": 0.64, "PBE0-D3(BJ)": 0.65}, {"member": "Si–Si", "note": "It's over 3 bonds. The potential found a path of this reaction's own at only 12 of 24 random bonds.", "r²SCAN+rVV10": -0.93, "r²SCAN": -0.77, "rev-vdW-DF2": -0.61, "PBE0-D3(BJ)": -0.79}], "agreement": {"margin": 0.1, "all methods": {"on_each_member's_sign": {"agree": 3, "disagree": 0}, "on_each_pair's_order": {"agree": 3, "disagree": 0}}, "r²SCAN against r²SCAN+rVV10": {"on_each_member's_sign": {"agree": 3, "disagree": 0}, "on_each_pair's_order": {"agree": 3, "disagree": 0}, "mean_difference": 0.133, "mean_absolute_difference_as_percent_of_the_mean_size": 13.8, "mean_absolute_difference_in_changes_between_members_as_percent_of_their_mean_size": 6.1}, "rev-vdW-DF2 against r²SCAN+rVV10": {"on_each_member's_sign": {"agree": 3, "disagree": 0}, "on_each_pair's_order": {"agree": 3, "disagree": 0}, "mean_difference": 0.193, "mean_absolute_difference_as_percent_of_the_mean_size": 20.0, "mean_absolute_difference_in_changes_between_members_as_percent_of_their_mean_size": 11.2}, "PBE0-D3(BJ) against r²SCAN+rVV10": {"on_each_member's_sign": {"agree": 3, "disagree": 0}, "on_each_pair's_order": {"agree": 3, "disagree": 0}, "mean_difference": 0.157, "mean_absolute_difference_as_percent_of_the_mean_size": 16.2, "mean_absolute_difference_in_changes_between_members_as_percent_of_their_mean_size": 5.6}}}]}